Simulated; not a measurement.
{"formula": "RuIrO4", "space_group": "I4_1md", "property": "Raman spectrum", "method": {"name": "harmonic modes at Γ, from force constants by displacements in r²SCAN", "program": "The DFT code, with our own scripts for the modes and their symmetries", "known_error": "In our tests on 8 metals, half of 23 measured Raman lines were met within 2.1%, but three were 13 to 15% off."}, "notes": ["Only a few kinds of bond are examined in naming a mode's motion, so it may also stretch others.", "The lines' areas aren't calculated.", "Scattering by magnons is left out.", "The k-points can move a metal's low modes far: in our tests a denser mesh raised one by half in one metal, and made a large imaginary one real in another.", "The values leave out spin–orbit coupling.", "The remaining notes are on the crystal's structure and ground state.", "Without a U, r²SCAN can turn an insulating oxide or halide with moments into a metal.", "The magnetic orders were compared without spin–orbit coupling, which is strong on Ru, and can change which is lowest.", "r²SCAN can give a metal moments that are too large, or that the real one lacks, and can choose the wrong order."], "caution": "Some of these results are doubtful; see the notes after them.", "structure": {"cell": {"a": 6.344, "c": 6.286}, "sites": [["Ru", "4a", 0, 0, 0], ["Ir", "4a", 0, 0, 0.4986], ["O", "8b", 0, 0.1926, 0.7502], ["O", "8b", 0, 0.1926, 0.2484]], "relaxed_in": "r²SCAN", "starting_structure": "a calculated one from the Open Quantum Materials Database"}, "values": {"lines_allowed_by_symmetry": 22, "strongest_line_cm-1": null, "strongest_line_percent_of_area": null, "strongest_line_efficiency_1e-9_per_cm_per_sr": null, "total_efficiency_1e-9_per_cm_per_sr": null, "lines": [{"frequency_cm-1": 185, "symmetry": "B2", "kinetic_energy_and_motion": "O 100%"}, {"frequency_cm-1": 186, "symmetry": "B1", "kinetic_energy_and_motion": "Ir 69%, Ru 27%"}, {"frequency_cm-1": 188, "symmetry": "E", "kinetic_energy_and_motion": "Ir 73%"}, {"frequency_cm-1": 200, "symmetry": "E", "kinetic_energy_and_motion": "Ru 52%, Ir 36%"}, {"frequency_cm-1": 272, "symmetry": "E", "kinetic_energy_and_motion": "Ru 72%, Ir 21%"}, {"frequency_cm-1": 323, "symmetry": "A1", "kinetic_energy_and_motion": "Ru 59%, Ir 37%"}, {"frequency_cm-1": 326, "symmetry": "B1", "kinetic_energy_and_motion": "Ru 69%, Ir 28%"}, {"frequency_cm-1": 343, "symmetry": "E", "kinetic_energy_and_motion": "O 78%, Ru 16%"}, {"frequency_cm-1": 358, "symmetry": "B2", "kinetic_energy_and_motion": "O 100%"}, {"frequency_cm-1": 423, "symmetry": "E", "kinetic_energy_and_motion": "O 88%"}, {"frequency_cm-1": 548, "symmetry": "E", "kinetic_energy_and_motion": "O 100%; stretches Ru–O and Ir–O"}, {"frequency_cm-1": 560, "symmetry": "E", "kinetic_energy_and_motion": "O 99%; stretches Ru–O and Ir–O"}, {"frequency_cm-1": 591, "symmetry": "A1", "kinetic_energy_and_motion": "O 93%; stretches Ru–O"}, {"frequency_cm-1": 605, "symmetry": "B1", "kinetic_energy_and_motion": "O 98%; stretches Ir–O and Ru–O"}, {"frequency_cm-1": 633, "symmetry": "E", "kinetic_energy_and_motion": "O 95%; stretches Ru–O"}, {"frequency_cm-1": 651, "symmetry": "A1", "kinetic_energy_and_motion": "O 86%; stretches Ru–O and Ir–O"}, {"frequency_cm-1": 673, "symmetry": "B1", "kinetic_energy_and_motion": "O 96%; stretches Ru–O"}, {"frequency_cm-1": 696, "symmetry": "A1", "kinetic_energy_and_motion": "O 100%; stretches Ru–O and Ir–O"}, {"frequency_cm-1": 705, "symmetry": "E", "kinetic_energy_and_motion": "O 92%; stretches Ir–O"}, {"frequency_cm-1": 719, "symmetry": "B1", "kinetic_energy_and_motion": "O 100%; stretches Ru–O and Ir–O"}, {"frequency_cm-1": 735, "symmetry": "B1", "kinetic_energy_and_motion": "O 100%; stretches Ir–O"}, {"frequency_cm-1": 737, "symmetry": "A1", "kinetic_energy_and_motion": "O 100%; stretches Ir–O"}], "optical_modes_by_where_symmetry_allows_them": {"Raman": "6B1 + 2B2", "Raman and infrared": "5A1 + 9E", "neither Raman nor infrared": "2A2"}}, "ground_state": {"method": "r²SCAN", "program": "dft", "energy_above_hull_meV_per_atom": 0, "magnetic_order": "antiferromagnetic"}, "notes_on_the_results": {"notes": ["In r²SCAN the crystal has no gap, so any laser would be in resonance.", "A separate calculation of its harmonic spectrum, by frozen waves, found no imaginary mode at its own wavevectors.", "The remaining notes are on the crystal's structure and ground state.", "Spin–orbit coupling takes the ground state's density of states at the Fermi level from 0.23 to 0.28 per eV per atom."]}, "run_times": {"this_property": ["r²SCAN finite-difference Γ-point phonons with their ground state (12 atoms, 9×9×9 k-mesh, spin-polarised): 21 min on 16 vCPUs (AMD EPYC)."]}}